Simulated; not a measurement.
{"formula": "MgZnSe2", "space_group": "Cm", "property": "point defect", "of": {"defect": "Se vacancy", "site": ["Se", "2a", 0.932, 0, 0.3161]}, "method": {"name": "HSE06 supercell at one k-point, with the atoms held where r²SCAN+rVV10 left them after a search in PBEsol, and corrected for its size", "program": "VASP 6.6.1, with our DFT code for the band gap and the permittivities, and pydefect 0.10.1 for the correction", "known_error": "Seven anion vacancies' levels were 0.5 eV from measured ones on average."}, "notes": ["Charges from +2 to −2 were calculated, in a supercell of 48 atoms whose images lie 10.8 Å apart. There, at one mean-value k-point, away from Γ, VASP relaxed 15 defect structures with PBEsol, and then, with r²SCAN+rVV10, the best at each charge that the defect held. A relaxation stops, often at its first step in the second functional, once it is predicted to gain under 4 meV more in the first or 8 meV in the second, and that gain is counted. One that runs out of steps may have up to 50 meV left. The size correction (after Kumagai and Oba) uses a static permittivity of 7.8 to 8.1 by axis. Of three sites it is on the one that is lowest at a charge of +2, by 0.18 and 0.34 eV in PBEsol. Its other charges were started only there, and on another site its levels may differ. Of the four sites that Se has, only three were calculated.", "Only the nearest neighbours are listed, so longer bonds may be left out.", "The remaining notes are on the crystal's structure and ground state.", "The gap in r²SCAN+rVV10 is typically 20 to 30% too narrow, by our tests."], "caution": "Some of these results are doubtful; see the notes after them.", "structure": {"cell": {"a": 13.558, "b": 4.078, "c": 7.106, "beta": 99.82}, "sites": [["Mg", "2a", 0, 0, 0], ["Mg", "2a", 0.2461, 0, 0.7402], ["Zn", "2a", 0.4944, 0, 0.492], ["Zn", "2a", 0.7483, 0, 0.2495], ["Se", "2a", 0.1913, 0, 0.0683], ["Se", "2a", 0.4371, 0, 0.8005], ["Se", "2a", 0.6781, 0, 0.5452], ["Se", "2a", 0.932, 0, 0.3161]], "relaxed_in": "r²SCAN+rVV10", "starting_structure": "a calculated one from the Alexandria database"}, "values": {"host_band_gap_eV": 3.0, "stable_charges": [2, 0, -1, -2], "transition_levels": [{"charges": "+2/0", "above_valence_band_eV": 1.75, "below_conduction_band_eV": 1.25}, {"charges": "0/-1", "above_valence_band_eV": 2.86, "below_conduction_band_eV": 0.13}, {"charges": "-1/-2", "above_valence_band_eV": 2.89, "below_conduction_band_eV": 0.11}]}, "ground_state": {"method": "r²SCAN+rVV10", "program": "our DFT code", "energy_above_hull_meV_per_atom": 26, "magnetic_order": "none"}, "notes_on_the_results": {"notes": ["VASP then ran HSE06 on five of the defect's structures and on the perfect cell, with the atoms held. Those are the states that were stable in r²SCAN or might become so, and the hybrid hasn't tested any other charge. The valence-band top is the perfect cell's highest level, moved by r²SCAN's step from its k-point to the true top, and the gap of 3.0 eV is HSE06's by our DFT code.", "As the Fermi level rises through the gap, the defect's charge goes from +2 to 0, then −1, then −2. (+2/0) lies 1.75 eV above the valence-band top and 1.25 eV below the conduction-band bottom. It takes more than one electron at once (negative U), and there the charge +1 lies 0.37 eV higher. (0/−1) lies 2.86 eV above the valence-band top and 0.13 eV below the conduction-band bottom. (−1/−2) lies 2.89 eV above the valence-band top and 0.11 eV below the conduction-band bottom.", "Counting from the valence-band top, the study from r²SCAN+rVV10's energies, in the same gap, has (+2/0) at 1.62 eV; (0/−1) at 2.72 eV; (−1/−2) at 2.77 eV.", "At a charge of +2, its 3 nearest Zn (at first 2.46 Å away) move about 0.65 Å outwards, and its nearest Mg (at first 2.57 Å away) moves about 0.6 Å outwards. At a charge of 0, its 3 nearest Zn (at first 2.46 Å away) move by up to 0.6 Å outwards and 0.7 Å inwards, and its nearest Mg (at first 2.57 Å away) moves about 0.35 Å inwards. At a charge of −1, with one unpaired electron and 52% of the atoms' spin on two Zn, one Zn atom nearby moves 1.0 Å towards the site, and then has 3 Se at 2.61 to 2.90 Å, 2 Zn at 2.67 to 3.06 Å and 1 Mg at 3.14 Å. At a charge of −2, one Zn atom nearby moves 1.1 Å towards the site, and then has 2 Zn at 2.45 to 2.94 Å, 2 Se at 2.67 to 2.78 Å and 1 Mg at 3.16 Å, while one other Zn atom moves 0.8 Å towards the site.", "That near the conduction-band bottom, and at so high a charge, (−1/−2) may not lie in the gap at all, given the error of the correction for the cell's size.", "The charge −1 is stable by only 0.02 eV, which is within this method's error, so it may not be stable at all. HSE06 often makes so wide a gap too narrow, by a few tenths of an eV or, in the widest, by over 2 eV, so levels may lie further from one edge or both than is given, and one just inside the true gap may be missed.", "Another form of this crystal is 2 meV per atom lower, so this one may be unstable to a distortion that this supercell can't hold."]}, "run_times": {"this_property": ["Our DFT code, r²SCAN single point, 2 runs (8 atoms): 10 s (60 k-points) and 20 s (225 k-points) on 4 vCPUs (AMD EPYC).", "Our DFT code, r²SCAN single point with band energies, 3 runs (8 atoms): from 9 s (60 k-points, bands at 5 k-points) to 26 s (96 k-points, bands at 4 k-points) on 4 vCPUs, summing to 60 s.", "Our DFT code, HSE06 single point (8 atoms, 64 k-points): 33 s on 16 vCPUs (AMD EPYC).", "Our DFT code, r²SCAN DFPT Γ-point phonons, permittivity and Born charges with their ground state (8 atoms, 80 k-points, further k-points of its own for the field's response): 43 s on 16 vCPUs (AMD EPYC).", "pydefect, finite-size charge corrections, 20 runs: 2 to 3 s each on 4 vCPUs, summing to 53 s.", "Its runs, timed or not, include those on the perfect crystal, and the semilocal search for the defect's structures."]}}